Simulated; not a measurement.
{"film": "amorphous In₂O₃", "defect": "one added H", "method": "Plane-wave PAW DFT in VASP 6.6.1, with the potentials In_d, Ga_d_GW, Zn, O and H, at 450 eV, in a periodic amorphous cell of about 72 metal atoms, made self-consistent at the one k-point (¼, ¼, ¼). Each run begins with a rough one in PBEsol, which in a charged cell gives a BRMIX warning, as it starts from neutral atoms. Every run is a single point at a structure that r²SCAN relaxed in our DFT code, in a cell that a learned potential had quenched. A defect's structure is a minimum from a search about one site. It needn't be the lowest there, nor its charge the stable one. The cell has one defect for about 100 O, and a uniform background cancels any charge. Its O are matched to the perfect film's by the least movement, which also names any vacant site, and a distance from the defect is from the nearest of that site and its H. r²SCAN and LAK are meta-GGAs, and HSE06 is a screened hybrid. A shift is a core electron's binding energy, as XPS sees it, less its element's mean in the perfect cell. An initial-state shift has no hole, and is that of the depth of r²SCAN's 1s level, for the metals too. A shift with the hole comes from the cost in total energy of taking an electron from one atom's O 1s, In 3d, Ga 2p or Zn 2p shell and out of the cell, while the valence electrons relax, without spin, and the atoms and the other core electrons are held. That cost less the 1s level's depth is set against its mean over eight O, or two atoms of that metal, drawn at random from the perfect cell, and the difference is added to the initial-state shift. A defect's cell is aligned with the perfect one on the levels of the half of the atoms that lie furthest from the defect. The atoms described are any hydroxyl's O, the nearest metal to any H on metal and, where electrons are trapped, the nearby metal or pair of metals whose spheres gain most s electrons in r²SCAN. Beside an H, those must also match the metals that hold the electrons in our DFT code. If that leaves no O or no metal, the most changed one is added, which is that within 4 Å whose 1s level the defect moves most, up or down. In, Ga and Zn count as bonded to O within 2.65, 2.35 and 2.5 Å, and to H within 2.45, 2.2 and 2.25, and H to O within 1.3.", "film's_making": "The film is modelled by 7 cubic, periodic and stoichiometric cells of 180 atoms, with no surface and no hydrogen of their own. A learned potential cooled each from a melt, at 30 K/ps from 1,900 to 700 K, at no pressure. Most compositions were cooled more slowly, but those like this one then tend to crystallise. 5 more of this film's cells were dropped for beginning to crystallise. r²SCAN relaxed the cells to zero pressure, though a cube keeps a shear stress of about 1 GPa, and aged them: it put a vacancy (neutral, and +2) or a proton at each O, or a hydride beside each metal atom, relaxed, undid that and relaxed again, and kept any form that was over 0.04 eV lower with no O–O or metal–metal bond. A wider search can still find lower ones. A sputtered or ALD film isn't made so, and its structure may differ.", "known_errors": "An initial-state shift can have the wrong sign beside a defect: in our first 450 or so defects, r²SCAN's hole added 0.4 to 1.0 eV at a hydroxyl, and took 0.3 to 1.0 eV from a metal with trapped electrons, 0.2 ± 0.1 from a hydride's metal and 0.1 ± 0.2 from an O beside a vacancy. Beside a charged defect that was alone, with no free carriers, the shifts would be roughly 0.2 eV higher for each positive charge and lower for each negative one, which can be 100% of them, and that isn't added. The few drawn atoms leave the zero of the shifts with a hole unsure by about 0.04 eV, or 8% of a shift of 0.5 eV. In five defects' cells, a cutoff of 600 eV or four k-points moved r²SCAN's shifts by at most 0.01 eV, or 2% of their mean size. Between gases, such shifts were within about 5% of those of PySCF with all electrons, though each metal had only two or three gases. No larger cell was tried, and no second code has repeated a film.", "lab_check": "Against hydroxyls' measured O 1s shifts in eight crystalline hydroxides and oxyhydroxides, r²SCAN's were 14% (0.16 eV) off on average, mostly too small, which passes our bar of 25%. LAK's and HSE06's were 12% off. In amorphous InGaZnO₄, ZnGa₂O₄ and ZnAl₂O₄, seven separations of O 1s from a metal's line, less the same in that metal's own oxide, were 92% (0.23 eV) off in r²SCAN, which misses that bar, though the sources themselves scatter by 0.1 to 0.3 eV. The shifts of metal–metal bonds in GaSe and InSe had the right sign and were 33% too small, but are too few for a test. No shift at a vacancy or a hydride was checked.", "series": "XPS shifts: added H atoms in amorphous In₂O₃", "cell": {"name": "cell 6, site 127, from a search of the whole cell", "atoms_with_no_defect": "In72 O108", "side_Å": 13.45, "film's_density_g/cm³": 6.77}, "charge": "−1", "hydrogen_is": "a hydroxyl", "atoms_within_4_Å_of_the_defect_or_described_below,_by_their_numbers_in_this_cell,_xyz_in_Å": "H 180: 0.00 0.00 0.00; O 84: 0.14 0.90 -0.34; O 163: -1.40 -1.50 -0.78; In 24: 0.37 1.17 -2.39; In 70: 2.13 1.83 0.38; O 127: 0.58 -0.40 2.76; In 28: -2.60 0.05 -1.31; O 117: 2.93 -0.02 0.74; In 40: 0.10 -2.64 -1.77; O 136: 0.49 -0.80 -3.12; O 83: 0.83 2.59 1.80; O 76: 2.05 -2.41 -0.83; O 155: 2.08 2.18 -1.77; In 50: -2.07 -2.97 0.68; O 179: -2.78 -1.41 2.03; In 47: -1.21 -1.15 3.45; In 36: 3.65 -1.01 -0.94; In 8: 0.69 1.50 3.55; In 34: 2.74 -0.75 2.71; In 52: -2.86 2.74 -0.73", "about_this_form": ["Unlike most, this form came from a search of the whole cell, and its H lies within 3.5 Å of the site.", "Its H is bonded as at charge +1, and metals nearby trap the two further electrons. Except in Ga-rich films with no In, such forms nearly always lie over their site's form at +1 in HSE06, even with the Fermi level at the conduction edge."], "atoms": [{"line": "O 1s of atom 84", "is": "a hydroxyl's O", "neighbours_(and_how_many_O_each_metal_has)": "In at 2.08 Å (4 O), In at 2.31 Å (5 O); H at 0.968 Å", "from_the_defect_Å": 0.97, "in_the_perfect_film": "In at 2.06 Å (4 O), In at 2.07 Å (5 O), In at 2.12 Å (5 O)", "moved_from_there_Å": 1.69, "initial-state_shift_in_r²SCAN_eV": 0.18, "of_which_the_change_from_the_perfect_film_eV": 0.47, "shift_with_the_hole_eV": {"r²SCAN": 0.93, "LAK": 1.05, "HSE06": 0.9}}, {"line": "In 3d of atom 28", "is": "a metal with a share of the trapped electrons", "neighbours": "O at 2.03, 2.18 and 2.26 Å; nearest metal In at 2.77 Å", "from_the_defect_Å": 2.91, "in_the_perfect_film": "O at 2.03, 2.12, 2.14, 2.16 and 2.42 Å; nearest metal In at 3.20 Å", "moved_from_there_Å": 0.63, "s_electrons_gained_in_r²SCAN": 0.17, "initial-state_shift_in_r²SCAN_eV": 0.77, "of_which_the_change_from_the_perfect_film_eV": 0.54, "shift_with_the_hole_eV": {"r²SCAN": 0.19, "LAK": 0.16, "HSE06": 0.18}}, {"line": "In 3d of atom 52", "is": "a metal with a share of the trapped electrons", "neighbours": "O at 2.12, 2.13, 2.19 and 2.38 Å; nearest metal In at 2.77 Å", "from_the_defect_Å": 4.03, "in_the_perfect_film": "O at 2.05, 2.07, 2.11, 2.14 and 2.16 Å; nearest metal In at 3.25 Å", "moved_from_there_Å": 0.36, "s_electrons_gained_in_r²SCAN": 0.1, "initial-state_shift_in_r²SCAN_eV": 0.47, "of_which_the_change_from_the_perfect_film_eV": 0.73, "shift_with_the_hole_eV": {"r²SCAN": -0.06, "LAK": -0.11, "HSE06": -0.1}}], "other_atoms_within_4_Å": {"columns": "the atom (and its neighbours), its distance from the defect in Å, its initial-state shift in r²SCAN, and the change in that from the perfect film, in eV", "rows": ["O 163 (In3) 2.20 -0.15 0.54", "In 24 (4 O) 2.69 0.50 0.16", "In 70 (5 O, was 4 O) 2.84 -0.29 -0.10", "O 127 (In3) 2.85 -0.57 0.13", "O 117 (In3) 3.02 -0.55 -0.17", "In 40 (6 O) 3.18 0.23 0.26", "O 136 (In4) 3.26 0.59 0.21", "O 83 (In3) 3.27 -0.15 -0.31", "O 76 (In3) 3.27 -0.24 0.01", "O 155 (In3) 3.49 -0.10 -0.22", "In 50 (6 O) 3.69 -0.38 0.19", "O 179 (In4) 3.72 0.05 0.08", "In 47 (6 O) 3.83 -0.16 0.10", "In 36 (5 O) 3.90 0.00 0.01", "In 8 (5 O) 3.92 -0.15 0.01", "In 34 (6 O) 3.93 -0.40 0.00"]}, "initial-state_shifts_in_r²SCAN_of_the_cell's_107_O_other_than_a_hydroxyl's": {"mean_change_from_the_perfect_film_of_the_8_within_4_Å_eV": 0.03, "greatest_eV": {"here": 0.88, "at_the_same_sites_in_the_perfect_film": 0.74}, "number_over_+0.8_eV": {"here": 1, "at_the_same_sites_in_the_perfect_film": 0}}, "rough_addition_to_the_shifts_beside_the_defect_if_it_were_alone,_with_no_background_or_free_carriers,_as_a_point_charge_in_the_film's_calculated_static_permittivity_eV": -0.16, "mean_seconds_for_one_hole_on_16_vCPUs,_with_the_last_two_starting_from_r²SCAN's_orbitals": {"the start in PBEsol": 221, "r²SCAN": 326, "LAK": 460, "HSE06": 1835}, "run_times": ["r²SCAN ground state, with core levels and field gradients, in VASP, 2 runs (180 to 181 atoms): 550 to 663 s each on 16 vCPUs (AMD EPYC).", "single points with a core hole in r²SCAN, then LAK, then HSE06, in VASP, 3 runs (181 atoms): 2,150 to 3,193 s each on 16 vCPUs (AMD EPYC, Intel Xeon).", "LAK ground state, with core levels and field gradients, in VASP (181 atoms): 994 s on 16 vCPUs (AMD EPYC).", "HSE06 ground state, with core levels and field gradients, in VASP (181 atoms): 3,107 s on 16 vCPUs (AMD EPYC)."]}